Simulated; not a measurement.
{"formula": "LaAu3(CN)6·3H2O", "space_group": "P6_3/mcm", "property": "phonon spectrum", "method": {"name": "harmonic phonons by finite displacements in r²SCAN+rVV10", "program": "The DFT code for the forces and phonopy 4.13 for the interpolation, with our own scripts for the force constants and sums", "known_error": "In our tests of r²SCAN on insulators without moments, the highest optical frequency at Γ, without any longitudinal shift, was typically 1.3% from the measured one (91 crystals) and the entropy at 298 K 1.2% (62), with nine in ten within about 6 and 4%, but one soft polar mode was 30% too low."}, "notes": ["The force constants are from frozen waves at 4 distinct wavevectors, on a superlattice that is at least 12 Å across.", "The LO–TO splitting is from Born charges and ε∞ found by perturbation theory with r²SCAN.", "The sums over the modes are given whether or not the crystal survives to each temperature, and leave out anharmonicity and thermal expansion.", "An instability between the calculated wavevectors could be missed, as could a weak one to a uniform strain.", "The Debye temperature is that of a Debye spectrum with the same mean frequency, and can lie far from the usual one, which rests on the sound waves.", "The dispersion's lines are in the reciprocal axes of the conventional cell, and run from Γ up to the wave that doubles the primitive cell. A point with * is interpolated, which is least sure for the lowest branches, and can make a real mode imaginary. At ζ = 0 the longitudinal modes have their shift for that direction. Only the lowest and the highest modes are listed, and … stands for the rest.", "The values leave out spin–orbit coupling.", "The remaining notes are on the crystal's structure and ground state.", "In our tests on compounds of Rh, Ir, Pd, Pt or Au with oxygen or a halogen, the gap in r²SCAN+rVV10 was typically 30 to 50% narrower than HSE06's, which may itself be too wide.", "With spin–orbit coupling a gap in r²SCAN+rVV10 is usually too narrow, so it needn't be nearer the real one than the gap without."], "caution": "The crystal's structure or ground state is in some doubt; see the notes after the results.", "structure": {"cell": {"a": 6.427, "c": 19.101}, "sites": [["La", "2a", 0, 0, 0.25], ["Au", "6f", 0.5, 0, 0], ["C", "12k", 0.3629, 0, 0.0927], ["O", "6g", 0.6132, 0, 0.25], ["N", "12k", 0.2809, 0, 0.1469], ["H", "12k", 0.4774, 0, 0.7092]], "relaxed_in": "r²SCAN+rVV10", "starting_structure": "a measured one from the Crystallography Open Database"}, "values": {"has_imaginary_modes": false, "highest_frequency_cm-1": 3660, "optical_frequencies_at_gamma_cm-1": [27, 27, 39, 41, 42, 42, 43, 43, 55, 55, 57, 57, 72, 72, 74, 74, 75, 75, 76, 78, 78, 82, 90, 93, 93, 114, 117, 117, 123, 127, 127, 132, 141, 141, 144, 144, 146, 148, 149, 149, 154, 156, 163, 163, 170, 173, 173, 180, 194, 194, 205, 240, 240, 245, 249, 249, 254, 325, 325, 332, 332, 337, 339, 341, 341, 342, 342, 342, 346, 348, 348, 349, 349, 360, 367, 371, 371, 377, 377, 378, 378, 382, 382, 422, 422, 425, 425, 432, 435, 437, 442, 442, 443, 444, 444, 451, 451, 451, 451, 451, 461, 484, 484, 484, 484, 491, 500, 523, 526, 540, 557, 557, 557, 558, 558, 584, 584, 1627, 1627, 1630, 1630, 1630, 1630, 2180, 2180, 2180, 2180, 2184, 2202, 2206, 2206, 2206, 2206, 2220, 2220, 3567, 3567, 3569, 3569, 3578, 3580, 3618, 3618, 3620, 3620, 3625, 3660], "frequencies_at_zone_boundary_cm-1": {"A": [18, 18, 18, 18, 38, 38, 45, 45, 45, 45, 56, 56, 56, 56, 60, 60, 68, 68, 68, 68, 75, 75, 78, 78, 87, 87, 87, 87, 122, 122, 128, 128, 128, 128, 134, 134, 134, 134, 136, 136, 158, 158, 158, 158, 163, 163, 163, 163, 184, 184, 184, 184, 194, 194, 245, 245, 245, 245, 251, 251, 328, 328, 328, 328, 339, 339, 343, 343, 344, 344, 344, 344, 346, 346, 346, 346, 364, 364, 378, 378, 378, 378, 378, 378, 378, 378, 424, 424, 424, 424, 433, 433, 440, 440, 443, 443, 443, 443, 451, 451, 451, 451, 458, 458, 484, 484, 484, 484, 496, 496, 524, 524, 556, 556, 558, 558, 558, 558, 584, 584, 1627, 1627, 1630, 1630, 1630, 1630, 2180, 2180, 2180, 2180, 2202, 2202, 2206, 2206, 2206, 2206, 2220, 2220, 3567, 3567, 3567, 3567, 3579, 3579, 3619, 3619, 3619, 3619, 3660, 3660], "M": [28, 30, 34, 39, 44, 44, 44, 45, 46, 48, 52, 54, 56, 57, 58, 59, 59, 63, 67, 68, 72, 84, 86, 90, 91, 94, 96, 103, 108, 110, 116, 116, 121, 129, 134, 134, 137, 140, 142, 150, 154, 159, 161, 162, 164, 168, 168, 168, 175, 178, 181, 188, 196, 199, 235, 236, 241, 244, 247, 252, 327, 329, 332, 333, 334, 335, 336, 337, 338, 340, 342, 344, 345, 349, 350, 353, 354, 356, 368, 377, 380, 386, 419, 426, 431, 433, 434, 438, 438, 439, 440, 440, 443, 443, 444, 448, 449, 450, 450, 452, 452, 458, 482, 483, 483, 487, 488, 489, 490, 491, 495, 496, 540, 542, 544, 545, 548, 548, 559, 560, 1624, 1624, 1629, 1630, 1632, 1633, 2181, 2181, 2182, 2183, 2184, 2184, 2206, 2207, 2208, 2208, 2210, 2210, 3568, 3570, 3570, 3571, 3576, 3578, 3619, 3620, 3620, 3622, 3624, 3627], "L": [29, 29, 37, 37, 41, 41, 45, 45, 49, 49, 49, 49, 52, 52, 54, 54, 67, 67, 79, 79, 79, 79, 83, 83, 91, 91, 100, 100, 112, 112, 116, 116, 126, 126, 129, 129, 137, 137, 145, 145, 160, 160, 162, 162, 166, 166, 168, 168, 177, 177, 186, 186, 195, 195, 236, 236, 242, 242, 249, 249, 329, 329, 332, 332, 334, 334, 336, 336, 338, 338, 345, 345, 348, 348, 351, 351, 354, 354, 373, 373, 383, 383, 423, 423, 433, 433, 435, 435, 439, 439, 440, 440, 444, 444, 445, 445, 449, 449, 451, 451, 455, 455, 484, 484, 485, 485, 486, 486, 493, 493, 494, 494, 541, 541, 544, 544, 548, 548, 560, 560, 1624, 1624, 1630, 1630, 1633, 1633, 2182, 2182, 2182, 2182, 2184, 2184, 2206, 2206, 2208, 2208, 2210, 2210, 3569, 3569, 3571, 3571, 3577, 3577, 3620, 3620, 3622, 3622, 3624, 3624]}, "dispersion_cm-1": {"(ζ, 0, 0)": {"ζ = 0": [0, 0, 0, 27, 27, 39, 41, 42, 42, 43, 43, 55, 55, 57, 57, 72, 72, 74, 74, 75, 75, 76, "…", 3580, 3618, 3618, 3620, 3620, 3625, 3660], "ζ = 1/4*": [20, 28, 33, 34, 35, 36, 43, 44, 45, 50, 52, 55, 55, 59, 59, "…", 3619, 3620, 3622, 3623, 3637], "ζ = 1/2": [28, 30, 34, 39, 44, 44, 44, 45, 46, 48, 52, 54, 56, 57, 58, "…", 3620, 3620, 3622, 3624, 3627]}, "(ζ, ζ, 0)": {"ζ = 0": [0, 0, 0, 27, 27, 39, 41, 42, 42, 43, 43, 55, 55, 57, 57, 72, 72, 74, 74, 75, 75, 76, "…", 3580, 3618, 3618, 3620, 3620, 3625, 3660], "ζ = 1/3*": [28, 37, 39, 39, 39, 40, 40, 40, 41, 41, 50, 52, 52, 60, 60, 61, 61, 68, 68, 76, 76, 85, 89, 89, "…", 3578, 3619, 3620, 3620, 3621, 3625, 3625], "ζ = 1/2": [28, 30, 34, 39, 44, 44, 44, 45, 46, 48, 52, 54, 56, 57, 58, "…", 3620, 3620, 3622, 3624, 3627]}, "(0, 0, ζ)": {"ζ = 0": [0, 0, 0, 27, 27, 39, 41, 42, 42, 43, 43, 55, 55, 57, 57, 72, 72, 74, 74, 75, 75, 76, 78, 78, 82, "…", 3580, 3618, 3618, 3620, 3620, 3660, 3660], "ζ = 1/4*": [9, 9, 24, 24, 27, 39, 43, 44, 44, 44, 44, 55, 55, 57, 57, 70, 70, 70, 70, 75, 75, 77, 81, 81, 82, 82, "…", 3579, 3618, 3618, 3620, 3620, 3659, 3660], "ζ = 1/2": [18, 18, 18, 18, 38, 38, 45, 45, 45, 45, 56, 56, 56, 56, 60, 60, 68, 68, 68, 68, 75, 75, 78, 78, 87, 87, 87, 87, 122, 122, 128, 128, 128, 128, 134, 134, 134, 134, 136, 136, 158, 158, 158, 158, 163, 163, "…", 2220, 2220, 3567, 3567, 3567, 3567, 3579, 3579, 3619, 3619, 3619, 3619, 3659, 3659]}}, "density_of_states": {"bin_width_cm-1": 200, "percent_of_modes": [36, 19, 25, 0, 0, 0, 0, 0, 4, 0, 4, 4, 0, 0, 0, 0, 0, 4, 4]}, "mean_frequency_cm-1": 747, "mean_frequency_by_element_cm-1": {"La": 135, "Au": 83, "C": 698, "O": 380, "N": 542, "H": 1621}, "debye_temperature_of_the_mean_frequency_K": 1434, "widest_gap_cm-1": 1347, "branch_groups": [{"branches": 54, "range_cm-1": [0, 206], "kinetic_energy_percent": {"N": 32, "Au": 31, "O": 14, "C": 11, "La": 10}}, {"branches": 6, "range_cm-1": [235, 256], "kinetic_energy_percent": {"O": 60, "N": 21}}, {"branches": 60, "range_cm-1": [325, 584], "kinetic_energy_percent": {"C": 38, "H": 29, "N": 21}}, {"branches": 6, "range_cm-1": [1624, 1635], "kinetic_energy_percent": {"H": 92}}, {"branches": 12, "range_cm-1": [2180, 2220], "kinetic_energy_percent": {"C": 56, "N": 43}}, {"branches": 6, "range_cm-1": [3567, 3580], "kinetic_energy_percent": {"H": 96}}, {"branches": 6, "range_cm-1": [3618, 3660], "kinetic_energy_percent": {"H": 92}}], "zero_point_energy_meV_per_atom": 139.0, "vibrational_free_energy_meV_per_atom": {"50 K": 138, "100 K": 135, "200 K": 123, "298 K": 104, "600 K": 13, "1000 K": -154}, "vibrational_entropy_J_per_K_mol_atoms": {"50 K": 3.4, "100 K": 7.9, "200 K": 15.8, "298 K": 22.0, "600 K": 34.8, "1000 K": 45.3}, "isochoric_heat_capacity_J_per_K_mol_atoms": {"50 K": 4.8, "100 K": 8.7, "200 K": 14.1, "298 K": 16.7, "600 K": 19.7, "1000 K": 21.5}, "isochoric_specific_heat_at_298_K_J_per_g_K": 0.445, "mean_on_site_force_constant_N_per_m": {"La": 209, "Au": 194, "C": 722, "O": 581, "N": 640, "H": 273}, "rms_displacement_along_one_axis_at_298_K_Å": {"La": 0.099, "Au": 0.134, "C": 0.137, "O": 0.21, "N": 0.155, "H": 0.234}, "rms_displacement_along_one_axis_at_0_K_Å": {"La": 0.036, "Au": 0.041, "C": 0.068, "O": 0.088, "N": 0.077, "H": 0.163}, "rms_displacement_by_axis_at_298_K_Å": {"La": {"c": 0.079, "perpendicular to c": 0.108}, "Au": {"c": 0.106, "perpendicular to c": 0.146}, "C": {"c": 0.11, "perpendicular to c": 0.149}, "O": {"c": 0.131, "perpendicular to c": 0.24}, "N": {"c": 0.118, "perpendicular to c": 0.171}, "H": {"c": 0.172, "perpendicular to c": 0.26}}}, "ground_state": {"method": "r²SCAN+rVV10", "program": "dft", "energy_above_hull_meV_per_atom": 268, "magnetic_order": "none"}, "notes_on_the_results": {"notes": ["The optical frequencies at Γ are without the shift of the longitudinal modes, which takes none above the highest.", "The zone's boundary is listed only where a wave doubles the cell. The softest mode there has 70% of its kinetic energy on Au and 11% on La, and moves the atoms mostly perpendicular to c.", "The remaining notes are on the crystal's structure and ground state.", "Its volume ends 5% smaller than in the measured structure from which it began.", "The ground state's band edges weren't searched for again with spin–orbit coupling, so its gap with that may be too wide."]}, "run_times": {"this_property": ["r²SCAN+rVV10 single point, 73 runs: from 17 s (50 atoms, 72 k-points) to 2.6 min (100 atoms, 36 k-points) on 16 vCPUs, summing to 94 min.", "r²SCAN DFPT permittivity and Born charges with their ground state (50 atoms, 50 k-points, 147-point k-mesh for the density and further k-points of its own for the field's response): 3.4 min on 16 vCPUs (AMD EPYC).", "phonopy, phonon spectrum and thermal properties from given force constants (50 atoms): 12 s on 4 vCPUs (AMD EPYC).", "phonopy, phonon density of states from given force constants (50 atoms): 5 s on 4 vCPUs (AMD EPYC).", "phonopy, phonon dispersion from given force constants (50 atoms): 3 s on 4 vCPUs (AMD EPYC).", "Together these used 26 vCPU-hours."]}}